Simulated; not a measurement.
{"step": "Ni(CH2CHCH2)(Cp)* → Ni(cyclo[CCHCHCHCH])(CH2CHCH2)* + H*", "covered_by": "I*, 5 in the cell, or 4.3 a nm²", "abbreviations": {"Cp": "cyclopentadienyl, C5H5"}, "face": "NiSi(111)", "about": "Part of a network of reactions for the thermal atomic layer deposition of NiSi on itself. The slab was cut from the crystal at rev-vdW-DF2's lattice (a = 5.156, b = 3.364, c = 5.600 Å), and is 8.2 Å thick, with its lowest 57% of atoms held and Ni and Si outermost. In rev-vdW-DF2 it had the lowest surface energy, by only 1 to 3%, of 39 endings of 9 low-index faces that aren't polar, each in its smallest cell, at chemical potentials midway between those of the film's equilibria with its two neighbouring solids. In rev-vdW-DF2's tests of this slab with Cl, CO and an adatom, a finer k-mesh than the energies' moved an energy of adsorption by up to 0.01 eV (0.8%), a wider cell (where the site was the same) by 0.009 eV (0.7%), and more held layers by 0.03 eV (2.3%), where the percentages are of those energies' mean size.", "method": "Plane-wave PAW DFT in our DFT code. rev-vdW-DF2 made the structures and vibrations, from starts that learned potentials proposed, and r²SCAN+rVV10, optB88-vdW and RPBE are single points on those structures. optB88-vdW is close kin to rev-vdW-DF2, so their agreement shows little. RPBE has no dispersion, so it binds large fragments too weakly, to the slab and to each other. A star marks what is adsorbed. Energies are electronic, with no zero-point energy unless they say so. PET-MAD ran with D3 dispersion. The slab is Ni42Si48, with its lowest 51 atoms held, in a cell of 1.16 nm² by 27.5 Å, with a dipole correction. Its k-mesh is 2×2 shifted for structures and 3×3 shifted for energies, which are extrapolated from a Gaussian smearing of 0.2 eV. Each energy had a search for lower electronic states. rev-vdW-DF2's also tested for a magnet, and the other methods have spin only where it found one. In a bond or a structure the slab's atoms are marked (s) and the layer's (l), and z is from the slab's highest atom under the layer alone. Atoms count as bonded within 1.22 times the sum of their covalent radii plus 0.1 Å, and hollows of different stacking aren't told apart. Wavenumbers are with the slab held still, so by the reduced mass the stretch of a bond to one of its atoms is too low, by up to about half where that atom is much the lighter. The layer is held still too, so the stretch of a heavy atom's bond to one of its light atoms can be several times too low. The layer's copies are spectators, and whatever the equation names is added to them. Every structure has that same count, which stay whole on the slab but are arranged anew, and its energy is taken against the layer alone, as its own search arranged it, which needn't be the lowest way. What is added can squeeze the spectators into the rest of a small cell, which can cost more than on a wide face at this coverage. Only a metal atom that is added, bare or in a complex, may bond to spectators, and not if one of its ligands is their like. Any other bond to one counts as another species, and so as another step. Whether such a layer would form, or last at a process's temperature, isn't tested here. Each reactant and product is at its lowest found, in a cell of its own with the whole layer. But Ni(CH2CHCH2)(Cp)* was sought by landing the free molecule, so a lower form may lie behind a barrier. A path may pass through such a form, and the values still count from the given one.", "the_layer_alone_in_rev-vdW-DF2": {"copies_by_their_bonds": {"I to 1 Ni and 1 Si": 3, "I to 1 Si": 2}}, "search": "The learned potential PET-MAD began 18 scans and 40 guesses with the bonds half made, tried tops in 112 further arrangements of the spectators, and refined the lowest. DFT tried 3 of its lowest paths, and a lower one may exist. Moves between sites, of the spectators too, are taken to be faster than the step.", "known_errors": ["Against 15 barriers of small molecules on Ru, Rh, Ir and NiAl, derived from measurements (three are those of functionals that match molecular beams, one of them RPBE), the mean absolute error was 0.41 eV (46% of the mean size) in rev-vdW-DF2, 0.50 (55%) in r²SCAN+rVV10, 0.35 (39%) in optB88-vdW and 0.16 (18%) in RPBE. On average rev-vdW-DF2 put the 7 from the gas 0.56 eV (77%) too low, the 5 splittings on the surface 0.29 eV (31%) too low and the 3 recombinations 0.28 eV (22%) too high. In rev-vdW-DF2, 29 differences between them of over 0.2 eV (0.87 on average) were 58% off, and 86% had the right sign. So rev-vdW-DF2 missed our pass mark (0.2 eV and 25%, with differences under 50% off and 85% right in sign). RPBE met it. Trends between faces are barely tested. No measured case had a halogen, a precursor or a large ligand, or was on Mo or a silicide.", "In all 26 whole reactions that were checked against tabulated enthalpies (of metal halides, carbonyls and RuO₄), all four methods put the way from the gaseous precursor to the film too far uphill, by a mean 1.6 to 1.9 eV a molecule (47% to 57% of the mean size). Their spread doesn't show this error, and how it's shared among the steps is unknown.", "That check is of clean faces. Among spectators only two values were checked, water's binding among O on Ru and CO's barrier to burning among O on Rh (with 0.44 of a layer, against the measured 0.5), and the mean absolute error was 0.18 eV (20% of the mean size) in rev-vdW-DF2, 0.33 (37%) in r²SCAN+rVV10, 0.18 (21%) in optB88-vdW and 0.27 (30%) in RPBE. These are too few for a pass.", "A lower arrangement may exist. A fragment that is no step's reactant has seldom had such a start.", "Of 161 random states and tops on covered faces, a search twice as long from another seed found one lower by over 0.1 eV for 29 (18%), by 1.12 eV at most, and only a higher one for 25. It found one for 1 of the 2 that had none.", "In 14 random cases with no spin in the narrower cells, VASP's r²SCAN+rVV10 gave the saddles' heights over their two ends within 0.008 eV of this program's on average (1.0% of their mean size), and 0.04 eV at worst."], "outcome": "The top is a saddle that was converged on DFT's forces, with a negative curvature along its mode. DFT relaxations from its two sides gave the structures before and after it. Those could stop at 0.05 eV/Å, so either may be a shelf and no true minimum.", "top_above_the_reactants_eV": {"covered": {"rev-vdW-DF2": 0.92, "r²SCAN+rVV10": 0.95, "optB88-vdW": 0.99, "RPBE": 1.07, "range": "0.15 eV, 15% of their mean size (0.07 eV without RPBE)"}, "clean": {"r²SCAN+rVV10": 1.18, "optB88-vdW": 1.17, "RPBE": 1.25}}, "top_above_the_free_molecule_eV": {"covered": {"rev-vdW-DF2": 0.07, "r²SCAN+rVV10": -0.04, "optB88-vdW": -0.05, "RPBE": 1.84, "range": "1.89 eV, 378% of their mean size (0.12 eV without RPBE)", "signs": "differ"}, "clean": {"r²SCAN+rVV10": -0.97, "optB88-vdW": -0.87, "RPBE": 0.68}}, "rise_of_the_top_from_the_clean_face_eV": {"r²SCAN+rVV10": 0.93, "optB88-vdW": 0.82, "RPBE": 1.16, "signs": "agree"}, "rates": {"about": "By transition-state theory, at kT/h over the highest in free energy of the top and the two sides, with no tunnelling, diffusion or count of equivalent paths. Where two fragments meet, a constant is per site, and is to be multiplied by both coverages. The adsorbate's atoms vibrate harmonically on a rigid slab, with imaginary modes and those under 50 cm⁻¹ raised to that, which understates the entropy of what is loosely bound. They leave out the layer's own vibrations and the entropy of its arrangements. The products apart have no energy here, so no rise to them is counted.", "°C": [200, 300, 400], "forward": {"rev-vdW-DF2_zero_point_change_to_the_top_eV": -0.21, "rev-vdW-DF2_prefactor_over_the_top_at_300_°C_per_s": "2.0e+13", "log10_rate_constant_per_s": {"rev-vdW-DF2": [5.6, 7.0, 8.0], "r²SCAN+rVV10": [5.2, 6.7, 7.8], "optB88-vdW": [4.9, 6.4, 7.5], "RPBE": [4.0, 5.7, 6.9], "range": [1.6, 1.3, 1.1], "range_without_RPBE": [0.7, 0.6, 0.5]}}, "from_the_gas": {"about": "Of an ideal gas that is trapped at every collision, and then either leaves or takes this step, on 15 sites a nm². It assumes a free way to where the path begins, which may be a ready hole in the layer, so the real chance may be orders of magnitude lower.", "collisions_per_site_and_s_at_10_Pa": [6300.0, 5700.0, 5300.0], "log10_chance_per_collision_if_the_way_in_is_free": {"rev-vdW-DF2": [-4.9, -4.8, -4.7], "r²SCAN+rVV10": [-3.7, -3.8, -3.9], "optB88-vdW": [-3.6, -3.8, -3.9], "RPBE": [-23.7, -20.4, -18.0], "range": [20.1, 16.6, 14.1], "range_without_RPBE": [1.3, 1.0, 0.8]}}}, "in_rev-vdW-DF2": {"apart": {"Ni(CH2CHCH2)(Cp)*": "C to 1 Si; Ni to a spectator's I"}, "along_the_path": {"before": {"eV_against_the_top_on_the_structures_mesh": -0.48, "parting_C18–H19_Å": 1.11, "bonded": "C to 1 Si"}, "top": {"eV_against_the_top_on_the_structures_mesh": 0.0, "parting_C18–H19_Å": 1.52, "bonded": "C to 1 Si; H to 1 Ni"}, "after": {"eV_against_the_top_on_the_structures_mesh": -0.54, "parting_C18–H19_Å": 2.81, "bonded": "C to 1 Si; H to 1 Ni"}}, "at_the_top": {"bonds_to_the_slab_Å": {"C18–Si(s)": [1.92], "H19–Ni(s)": [1.75]}, "own_bonds_Å": {"Ni1–C2": 2.0, "Ni1–C5": 1.96, "C2–C5": 1.42, "Ni1–C7": 2.02, "C5–C7": 1.41, "Ni1–C10": 2.08, "Ni1–C12": 2.08, "C10–C12": 1.41, "Ni1–C14": 2.07, "C12–C14": 1.43, "Ni1–C16": 2.13, "C14–C16": 1.43, "Ni1–C18": 2.22, "C10–C18": 1.47, "C16–C18": 1.45}, "bader_charge_e": -0.27, "bader_charges_e": {"Ni1": 0.58, "C2": -0.13, "C5": -0.07, "C7": -0.12, "C10": -0.11, "C12": -0.07, "C14": -0.09, "C16": -0.09, "C18": -0.68}, "work_function_eV": {"the_layer_alone": 4.87, "with_it": 3.95}, "wavenumbers_cm-1": "971i 46 54 68 95 118 124 151 194 220 306 318 358 378 395 451 539 546 572 719 734 747 789 813 819 835 847 875 886 895 909 923 958 994 1012 1029 1042 1103 1155 1183 1209 1262 1330 1370 1383 1394 1449 1474 3014 3020 3043 3115 3118 3119 3129 3139 3146", "to_the_nearest_spectators_Å": ["H3–I(l) 2.95", "C16–I(l) 3.56", "H6–I(l) 3.68"]}}, "notes": ["Ni(CH2CHCH2)(Cp)* is bound differently on the clean face (Ni to 1 Si; C to 1 Si), so the two faces' values are of unlike states.", "In RPBE the reactant lies above the free molecule at this structure, so barriers and rates from that state mean little there."], "doubts": ["The barrier to getting through the layer from the gas has no estimate here, and may be what limits this step."], "run_times": ["a search for a fragment's layers with the learned potential PET-MAD (102 atoms): 2,554 s on 16 vCPUs (AMD EPYC).", "anneals by molecular dynamics, and relaxations with a learned potential, and not DFT (95 atoms): 76 s on one shared H100.", "relaxations with a learned potential, and not DFT (95 atoms): 1 s on one shared H100.", "rev-vdW-DF2 relaxation of a slab in our DFT code, 5 runs (95 atoms): 68 to 220 s each on 16 vCPUs (AMD EPYC, Intel Xeon).", "rev-vdW-DF2 single point on a slab in our DFT code, with a search for lower electronic states, 4 runs (95 to 114 atoms): 62 to 405 s each on 16 vCPUs (AMD EPYC, Intel Xeon).", "a search for a fragment's poses with the learned potential PET-MAD (109 atoms): 1,691 s on 16 vCPUs (AMD EPYC).", "a search for a step's saddles with the learned potential PET-MAD, 2 runs (109 to 114 atoms): 1,607 to 6,131 s each on 16 vCPUs (AMD EPYC).", "a search for a fragment's poses among spectators with the learned potential PET-MAD (114 atoms): 358 s on 16 vCPUs (AMD EPYC).", "rev-vdW-DF2 search for a saddle and its ends in our DFT code, with the learned potential PET-MAD choosing the steps (114 atoms): 1,199 s on 16 vCPUs (AMD EPYC).", "r²SCAN+rVV10 single point on a slab in our DFT code, with a search for lower electronic states, 2 runs (95 to 114 atoms): 143 to 213 s each on 16 vCPUs (AMD EPYC).", "optB88-vdW single point on a slab in our DFT code, with a search for lower electronic states, 2 runs (95 to 114 atoms): 68 to 193 s each on 16 vCPUs (Intel Xeon).", "RPBE single point on a slab in our DFT code, with a search for lower electronic states, 2 runs (95 to 114 atoms): 58 to 214 s each on 16 vCPUs (AMD EPYC, Intel Xeon).", "rev-vdW-DF2 force constants of an adsorbate by finite differences in our DFT code, 4 runs (114 atoms): 441 to 752 s each on 16 vCPUs (AMD EPYC, Intel Xeon)."]}